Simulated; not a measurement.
{"formula": "BaVWO6", "space_group": "C2", "property": "relaxed structure and formation energy", "method": {"name": "r²SCAN+U (U = 1 eV on V and 3 eV on W)", "program": "dft", "known_error": "On oxides and halides with a U in our tests, it missed measured formation enthalpies by 0.03 eV per atom and volumes by 1% on average. Its competing phases and elements may have used any of our builds. Put on one zero, their energies agreed within 0.13 meV per atom in nine of ten, but about one magnetic run in fifty ended in another state."}, "notes": ["A learned potential took the relaxation's first steps, and DFT finished it. No distortion of lower symmetry was looked for, except any that an order of spins or orbitals brings, so the crystal may be unstable against one.", "The values with spin–orbit coupling rest on a further run, with no atom moved and the spins started along c. All the others leave it out.", "The hull is built from a list of measured and predicted phases of these elements, in the same method. Most of those were relaxed by a learned potential and then loosely by DFT, which in a few left the potential's cell as it was.", "The energies of the metals with a U, and of O₂, F₂ and Cl₂, each have a shift that is fitted to measured formation enthalpies.", "A label such as O1 counts that element's sites, in the structure's order.", "The formation energy is relative to bcc Ba, V's fitted energy, W's fitted energy and O₂'s fitted energy.", "Our list of phases has no other structure of this formula, so none was compared.", "The formation energy isn't corrected for spin–orbit coupling.", "In our tests on six oxides and oxyhalides of Ti or V with one d electron, the gap in r²SCAN with a U was 0.1 to 0.7 eV too narrow in three, but about 0.8 too wide in the three whose measured gaps are only 0.1 to 0.2 eV.", "r²SCAN+U can choose the wrong magnetic order, or give one to a crystal that really has none.", "A U can give moments to a compound with one d electron that really has none, as it does the metal SrVO₃, and VO₂, whose ions really pair."], "caution": "Some of these results are doubtful; see the notes after them.", "structure": {"cell": {"a": 5.1, "b": 9.128, "c": 5.693, "beta": 91.74}, "sites": [["Ba", "2a", 0, 0, 0], ["V", "2b", 0, 0.3397, 0.5], ["W", "2b", 0, 0.6646, 0.5], ["O", "4c", 0.1089, 0.5034, 0.3118], ["O", "4c", 0.2036, 0.8009, 0.3105], ["O", "4c", 0.2041, 0.1997, 0.302]], "relaxed_in": "r²SCAN+U (U = 1 eV on V and 3 eV on W)", "before_relaxation": {"source": "a calculated one from the Alexandria database", "space_group": "C2", "cell": {"a": 5.218, "b": 9.212, "c": 5.787, "beta": 91.03}, "sites": [["Ba", "2a", 0, 0, 0], ["V", "2b", 0, 0.3371, 0.5], ["W", "2b", 0, 0.6647, 0.5], ["O", "4c", 0.1109, 0.5025, 0.3101], ["O", "4c", 0.1991, 0.8042, 0.3125], ["O", "4c", 0.2003, 0.1951, 0.3055]]}}, "values": {"formation_energy_eV_per_atom": -2.648, "energy_above_hull_meV_per_atom": 48, "band_gap_eV": 1.31, "gap_is_direct": false, "least_direct_gap_eV": 1.38, "density_g_per_cm3": 5.87, "volume_Å3_per_atom": 14.72, "magnetic_order": "ferromagnetic", "kind_of_order_is_decided_in_this_method": false, "net_moment_μB_per_formula_unit": 1.0, "band_gap_with_spin_orbit_eV": 1.25, "dimensions_of_bonding": 3, "is_polar": true, "nearest_neighbours_Å": {"V–O": 1.86, "W–O": 1.88, "Ba–O": 2.69}, "neighbours": {"Ba": "6 O (2 at 2.69, 2 at 2.71 and 2 at 2.72 Å) [BaO₆ octahedron, angles 81 to 99°; 6 more O at 3.53 to 3.62 Å]", "V": "6 O (2 at 1.86, 2 at 1.93 and 2 at 2.01 Å) [VO₆ octahedron, angles 77 to 103°]", "W": "6 O (2 at 1.88, 2 at 1.91 and 2 at 1.96 Å) [WO₆ octahedron, angles 78 to 103°]", "O1": "1 W at 1.91 Å, 1 V at 1.93 Å (W–O–V 101°) and 1 Ba at 2.71 Å", "O2": "1 V at 1.86 Å, 1 W at 1.96 Å (V–O–W 104°) and 1 Ba at 2.72 Å", "O3": "1 W at 1.88 Å, 1 V at 2.01 Å (W–O–V 101°) and 1 Ba at 2.69 Å"}, "shortest_distances_of_other_pairs_Å": {"V–W": 2.97}, "lowest_mixture_of_other_formulas": [{"formula": "BaWO4", "space_group": "I4_1/a", "share_of_atoms": 0.667, "formation_energy_eV_per_atom": -2.812, "structure_is_from": "the Materials Project"}, {"formula": "VO2", "space_group": "P2_1/c", "share_of_atoms": 0.333, "formation_energy_eV_per_atom": -2.465, "structure_is_from": "our own calculations"}], "energy_above_that_mixture_meV_per_atom": 48}, "notes_on_the_results": {"notes": ["Through its 6 O, Ba shares corners with 6 V and 6 W. Through its 6 O, V shares edges with 3 W, and corners with 6 Ba. Through its 6 O, W shares edges with 3 V, and corners with 6 Ba.", "The magnetic order is undecided, since the lowest states are too close to rank with confidence.", "Occupations of the d shells' natural orbitals, out of 1 for each spin, with U = 1 eV on V and 3 eV on W: V, majority 0.98, 0.37, 0.29, 0.24, 0.20 and minority 0.32, 0.28, 0.19, 0.16, 0.11; W, majority 0.41, 0.39, 0.36, 0.34, 0.31 and minority 0.40, 0.39, 0.35, 0.33, 0.30.", "The electrons with a U may settle in several states, and this is the lowest that a search found in this cell.", "The band gap is indirect, from a point near k = (0.32, 0.06, −0.32) to a point near k = (0.32, 1, −0.02). Both edges of the gap belong to the majority spin. The least direct gap within one spin lies at a point near k = (0.55, 0, 0.02). Here k is in the reciprocal axes of the conventional cell."]}, "run_times": {"relaxation_and_ground_state": ["The learned potential PET-OMat, first guess at the structure, which DFT may not use (9 atoms): 8 s on 4 vCPUs (AMD EPYC).", "r²SCAN+U single point, 13 runs: from 9 s (9 atoms, 72 k-points, light settings) to 32 s (18 atoms, 36 k-points, spin-polarised, light settings) on 4 vCPUs (AMD EPYC), summing to 3.6 min.", "r²SCAN+U single point, 5 runs (spin-polarised): from 13 s (18 atoms, 48 k-points, light settings) to 87 s (36 atoms, 80 k-points) on 16 vCPUs (AMD EPYC), summing to 3.0 min.", "r²SCAN+U search for the lowest filling of the orbitals, 2 runs (9 atoms, 3×3×3 k-mesh, spin-polarised, light settings): 11 to 33 s each on 4 vCPUs (AMD EPYC).", "r²SCAN+U relaxation, 3 runs (9 atoms, spin-polarised): from 17 s (300 k-points, 2 steps) to 25 s (320 k-points, 2 steps) on 16 vCPUs (AMD EPYC), summing to 65 s.", "r²SCAN+U single point with band energies, 3 runs (9 atoms, 320 k-points, spin-polarised): from 20 s (bands at 17 k-points) to 28 s (bands at 152 k-points) on 16 vCPUs (AMD EPYC), summing to 70 s.", "r²SCAN+U single point with band energies (9 atoms, 48 k-points, bands at 20 k-points, spin-polarised): 18 s on 4 vCPUs (AMD EPYC).", "r²SCAN+U+SOC single point with band energies (9 atoms, 48 k-points, bands at 20 k-points): 33 s on 16 vCPUs (AMD EPYC).", "Together these used 1.9 vCPU-hours."]}}